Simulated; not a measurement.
{"formula": "CaMg2In", "space_group": "Pmmn", "property": "plasma frequency and Fermi velocity", "method": {"name": "r²SCAN", "program": "The DFT code and BoltzTraP2 26.3.1", "known_error": "In our tests on 28 metals, its plasma frequencies missed the measured ones by 13% in the median and were mostly too high, most of all in the magnets Fe and FeSn, at 1.7 and 2.6 times the measured."}, "notes": ["BoltzTraP2 interpolated the bands from 176 irreducible k-points. The sums over the Fermi surface are at 300 K, without spin–orbit coupling. The plasma frequency is Drude's, unscreened. All electrons are taken to have one mean free path λ, which isn't calculated. Correlations that make electrons heavier are left out."], "values": {"plasma_frequency_eV": 3.72, "rms_fermi_velocity_1e5_m_per_s": 6.32, "resistivity_times_mean_free_path_1e-16_ohm_m2": 24.0, "lowest_plasma_frequency_eV": 3.21, "highest_plasma_frequency_eV": 4.49, "resistivity_times_mean_free_path_along_best_axis_1e-16_ohm_m2": 18.4, "resistivity_times_mean_free_path_along_worst_axis_1e-16_ohm_m2": 30.9}, "structure": {"origin_choice": 2, "cell": {"a": 4.897, "b": 6.227, "c": 6.94}, "sites": [["Ca", "2a", 0.25, 0.25, 0.0811], ["Mg", "4e", 0.25, 0.5009, 0.6304], ["In", "2b", 0.25, 0.75, 0.2468]], "relaxed_in": "r²SCAN", "starting_structure": "a calculated one from the Alexandria database"}, "ground_state": {"method": "r²SCAN", "program": "dft", "energy_above_hull_meV_per_atom": 29, "magnetic_order": "none"}, "notes_on_the_results": {"notes": ["The plasma frequency is 4.49 eV along c, 3.33 along a and 3.21 along b, with a root mean square of 3.72. On their own k-mesh, these sums have 0.35 states per eV and atom at the Fermi level.", "The resistivity times λ is 18.4 × 10⁻¹⁶ Ω m² along c, 26.2 along a and 30.9 along b, with a harmonic mean of 24.0."]}, "run_times": {"this_property": ["r²SCAN single point with band energies (8 atoms, 240 k-points, bands at 72 k-points): 19 s on 4 vCPUs (AMD EPYC).", "r²SCAN single point with band energies, 2 runs (8 atoms, 240 k-points): 9 s (bands at 176 k-points) and 10 s (bands at 320 k-points) on 16 vCPUs (AMD EPYC).", "BoltzTraP2, band interpolation and Boltzmann transport, 2 runs (8 atoms, 6 bands): 4 s (176 irreducible k-points) and 5 s (72 irreducible k-points) on 4 vCPUs (AMD EPYC).", "Together these used 6.9 vCPU-minutes."]}}